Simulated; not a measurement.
{"formula": "ZnBe2Se3", "space_group": "Cc", "property": "core-level binding energy in X-ray photoemission", "of": {"line": "Be 1s"}, "method": {"name": "HSE06 without the valence electrons' spin–orbit coupling, with a core electron taken out of one atom in a supercell of 36 atoms, and the valence electrons relaxed (ΔSCF)", "program": "dft", "known_error": "In our tests without moments, this calculation in HSE06 missed 25 measured lines of B to Ti by 0.45 eV on average, mostly on the low side."}, "notes": ["The hole leaves the supercell charged. The DFT code adds 0.40 eV for its periodic images, with the electrons' permittivity of 5.8 to 5.9 that it gives in r²SCAN.", "Counted from the valence band's top, an energy tells as much of that top as of the atom's charge, and a spectrum that is counted from the Fermi level would lie higher.", "The sites of Be are numbered as the structure lists them, and a value without a site is the mean over its atoms.", "The energies are the calculation's own, with no measured line to set their scale. In the supercell, the DFT code's search for a lower state of the electrons was off. Satellites, vibrations and surfaces are left out.", "The remaining notes are on the crystal's structure and ground state.", "The gap in r²SCAN is typically 20 to 30% too narrow, by our tests."], "values": {"binding_energy_from_the_valence_band_top_eV": 111.91, "binding_energy_from_the_valence_band_top_by_site_eV": {"Be1": 111.89, "Be2": 111.93}, "counted_from": "the valence band's top"}, "structure": {"cell": {"a": 6.517, "b": 11.322, "c": 6.505, "beta": 109.1}, "sites": [["Zn", "4a", 0, 0.0863, 0], ["Be", "4a", -0.0002, 0.4167, 0.0014], ["Be", "4a", 0.002, 0.2543, 0.502], ["Se", "4a", 0.1047, 0.4183, 0.3682], ["Se", "4a", 0.1349, 0.2621, 0.8701], ["Se", "4a", 0.1394, 0.0951, 0.3934]], "relaxed_in": "r²SCAN", "starting_structure": "a calculated one from the Alexandria database"}, "ground_state": {"method": "r²SCAN", "program": "dft", "energy_above_hull_meV_per_atom": 14, "magnetic_order": "none"}, "notes_on_the_results": {"notes": ["The same calculation in plain r²SCAN gives a mean of 112.60 eV. Part of that difference is the core's own, and alike in all of the element's crystals."]}, "run_times": {"this_property": ["HSE06 single point (12 atoms, 3×3×3 k-mesh): 19 s on 16 vCPUs (AMD EPYC).", "r²SCAN DFPT permittivity and Born charges with their ground state (12 atoms, 36 k-points, further k-points of its own for the field's response): 27 s on 16 vCPUs (AMD EPYC).", "pydefect, image-charge correction: 2 s on 4 vCPUs (AMD EPYC).", "HSE06 ΔSCF core-level binding energy from a ground state and a spin-polarised core-hole run, 2 runs (36 atoms, 9 k-points): 26 to 29 min each on 16 vCPUs (AMD EPYC).", "r²SCAN single point (12 atoms, 3×3×3 k-mesh): 7 s on 4 vCPUs (Intel Xeon).", "r²SCAN ΔSCF core-level binding energy from a ground state and a spin-polarised core-hole run, 2 runs (36 atoms, 9 k-points): 41 to 52 s each on 16 vCPUs (AMD EPYC).", "Together these used 15 vCPU-hours."]}}